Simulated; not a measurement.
{"formula": "ZrPd7Ga2", "space_group": "I4/mmm", "property": "plasma frequency and Fermi velocity", "method": {"name": "r²SCAN", "program": "The DFT code and BoltzTraP2 26.3.1", "known_error": "In our tests on 28 metals, its plasma frequencies missed the measured ones by 13% in the median and were mostly too high, most of all in the magnets Fe and FeSn, at 1.7 and 2.6 times the measured."}, "notes": ["BoltzTraP2 interpolated the bands from 302 irreducible k-points. The sums over the Fermi surface are at 300 K, without spin–orbit coupling. The plasma frequency is Drude's, unscreened. All electrons are taken to have one mean free path λ, which isn't calculated. Correlations that make electrons heavier are left out."], "structure": {"cell": {"a": 4.041, "c": 19.812}, "sites": [["Zr", "2a", 0, 0, 0], ["Pd", "2b", 0, 0, 0.5], ["Pd", "4d", 0, 0.5, 0.25], ["Pd", "8g", 0, 0.5, 0.099], ["Ga", "4e", 0, 0, 0.3248]], "relaxed_in": "r²SCAN", "starting_structure": "a calculated one from the Alexandria database"}, "values": {"plasma_frequency_eV": 3.36, "rms_fermi_velocity_1e5_m_per_s": 4.41, "resistivity_times_mean_free_path_1e-16_ohm_m2": 23.3, "lowest_plasma_frequency_eV": 2.31, "highest_plasma_frequency_eV": 3.78, "resistivity_times_mean_free_path_along_best_axis_1e-16_ohm_m2": 18.5, "resistivity_times_mean_free_path_along_worst_axis_1e-16_ohm_m2": 48.4}, "ground_state": {"method": "r²SCAN", "program": "dft", "energy_above_hull_meV_per_atom": 52, "magnetic_order": "none"}, "notes_on_the_results": {"notes": ["The plasma frequency is 3.78 eV in the ab plane and 2.31 along c, with a root mean square of 3.36. On their own k-mesh, these sums have 0.36 states per eV and atom at the Fermi level.", "The resistivity times λ is 18.5 × 10⁻¹⁶ Ω m² in the ab plane and 48.4 along c, with a harmonic mean of 23.3."]}, "run_times": {"this_property": ["r²SCAN single point with band energies (10 atoms, 288 k-points, bands at 60 k-points): 43 s on 4 vCPUs (Intel Xeon).", "r²SCAN single point with band energies, 4 runs (10 atoms, 288 k-points): from 6 s (bands at 157 k-points) to 14 s (bands at 320 k-points) on 16 vCPUs, summing to 46 s.", "BoltzTraP2, band interpolation and Boltzmann transport, 3 runs (10 atoms, 4 bands): from 8 s (60 irreducible k-points) to 9 s (302 irreducible k-points) on 4 vCPUs (AMD EPYC), summing to 25 s.", "Together these used 17 vCPU-minutes."]}}